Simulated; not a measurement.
{"formula": "Nb2V3Al", "space_group": "P6_3/mmc", "property": "electric field gradients and quadrupole couplings", "method": {"name": "r²SCAN", "program": "dft", "known_error": "In our tests on 74 crystals, 83 quadrupole couplings of various elements lay typically 10% from the measured ones, and within 25% four times in five, though small ones can be far off."}, "notes": ["The gradients are for atoms at rest. Vzz is the tensor's principal value of largest size. A coupling is the size of eQVzz/h, for the isotope's tabulated quadrupole moment Q (Stone, IAEA, INDC(NDS)-0833, 2021)."], "caution": "Some of these results are doubtful; see the notes after them.", "values": {"sites": {"Nb": {"Vzz_1e21_V_per_m2": -1.93, "asymmetry": 0.0, "isotope": "93Nb", "quadrupole_coupling_size_MHz": 15.0, "highest_NQR_line_MHz": 2.49}, "V": {"Vzz_1e21_V_per_m2": 3.55, "asymmetry": 0.15, "isotope": "51V", "quadrupole_coupling_size_MHz": 4.46, "highest_NQR_line_MHz": 0.954}, "Al": {"Vzz_1e21_V_per_m2": -0.84, "asymmetry": 0.0, "Vzz_axis": "along c", "isotope": "27Al", "quadrupole_coupling_size_MHz": 2.98, "highest_NQR_line_MHz": 0.895}}}, "structure": {"cell": {"a": 4.911, "c": 8.721}, "sites": [["Nb", "4f", "1/3", "2/3", 0.0615], ["V", "6h", 0.8288, 0.6576, 0.25], ["Al", "2a", 0, 0, 0]], "relaxed_in": "r²SCAN", "starting_structure": "a guess, made by putting other elements into another crystal's structure, and relaxing or resizing it with learned potentials"}, "ground_state": {"method": "r²SCAN", "program": "dft", "energy_above_hull_meV_per_atom": 77, "magnetic_order": "none"}, "notes_on_the_results": {"notes": ["By Löwdin's projections, Al's p orbital along the axis of Vzz holds 0.86 electrons, and the two across it 0.89 each on average. These counts move charge from anions to cations, so they compare only between sites with like neighbours, and to about 0.03 electron. In our tests an imbalance of under 0.2 electron followed the gradient poorly.", "At Nb and V, a coarser mesh of k-points may change the gradient by up to a quarter, or by 0.04 × 10²¹ V/m² where it is small."]}, "run_times": {"this_property": ["r²SCAN single point with electric field gradients (12 atoms, 1,352 k-points): 7 s on 16 vCPUs (AMD EPYC).", "r²SCAN single point with electric field gradients (12 atoms, 600 k-points): 14 s on 4 vCPUs (AMD EPYC).", "r²SCAN single point (12 atoms, 600 k-points): 23 s on 4 vCPUs (AMD EPYC).", "Together these used 4.3 vCPU-minutes."]}}